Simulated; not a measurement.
{"material": "Cu(001) on La-ended La₂SiO₅(010) (X1 oxyorthosilicate structure)", "family": "metal films on oxides and halides", "design": {"metal": "Cu(001)", "substrate": "La2SiO5(010):La"}, "interface": "Cu(001) on La-ended La₂SiO₅(010) (X1 oxyorthosilicate structure)", "metal_structure": "fcc", "model": "A clean film on a clean face, at 0 K. It is strained to a common cell with at least six of its atoms to a layer, and never to a smaller one or a multiple of that, even where the two lattices match, so it usually meets the face at many different sites. The work of adhesion is the work to part them, or twice the metal's surface energy if that is less. The contact angle follows from it by the Young–Dupré equation.", "method": "r²SCAN+rVV10 with PAW at 450 eV, in the DFT code. The learned potential PET-MAD searched for the face's reconstruction and the film's placing, and DFT relaxed the lowest that it found, with the ceramic's lower half held and the film's outer layers rigid. There is no dipole correction. Each material's crystal and surface energy, and an insulator's band edges, were calculated once beforehand, and aren't among this design's timed runs.", "check_against_measurements": {"summary": "The work of adhesion was compared with published wetting, mostly read at second hand (Harding 1970, Ogino 1973, Li 1992, Gladkikh 2015, and others). Nearly all is of liquid drops, whose works were divided by 0.78, the median ratio of the liquids' measured tensions to the calculated surface energies. On 46 pairs, changes were 0.73 J/m² off, against 0.84 for predicting none, but changes of substrate alone were no better than predicting none, and Fe, Co and Ni on silica came out about 1 J/m² too low. So the least change is supported only for a change of metal. A single contact angle, fitted to all pairs, does better, at 0.60. Pairs that reacted in the laboratory were left out, though some are allowed here, such as Ti on MgO. The angle was not scored, and the height and the barrier are unchecked. Three pairs that were found later, on Y₂O₃ and BaTiO₃, were missed by 0.4 to 0.6 J/m², and leave those figures nearly as they are. Only 16 of the listed crystals were compared, so the rest are unchecked, as are films of Sb, Bi and compounds.", "properties": {"work of adhesion": {"bar": "missed, with an error in a change of 0.73 J/m² where at most 0.45 was allowed, and 73% of signs right where 80% were needed", "least_change_taken_as_resolved": "0.8 J/m²"}}, "failed": {"a work of adhesion's change between two substrates": "an error in a change of 0.68 J/m², against a bar of 0.45 and 0.60 for predicting no change"}}, "warnings": ["This face's ending names its highest atoms, or an ionic crystal's highest cation, which needn't make up its whole outer plane."], "work_of_adhesion_J_per_m2": 0.9, "work_to_part_J_per_m2": 0.9, "work_to_part_before_sides_relax_J_per_m2": 1.36, "work_to_part_by_PET_MAD_J_per_m2": 0.62, "given_back_as_sides_relax_J_per_m2": {"film": 0.29, "ceramic": 0.17}, "contact_angle_degrees": 124, "metal_surface_energy_J_per_m2": 2.02, "ceramic_surface_energy_mean_of_both_faces_J_per_m2": 1.41, "first_layer_above_highest_ceramic_atom_angstrom": 1.79, "first_layer_to_nearest_ceramic_atom": {"Cu–La": {"least_angstrom": 2.72, "mean_angstrom": 3.36, "film_atoms": 20, "film_atoms_near_the_least": 5, "near_means_within_angstrom": 0.35}, "Cu–O": {"least_angstrom": 1.94, "mean_angstrom": 2.91, "film_atoms": 20, "film_atoms_near_the_least": 7, "near_means_within_angstrom": 0.35}, "Cu–Si": {"least_angstrom": 4.46, "mean_angstrom": 5.37, "film_atoms": 20, "film_atoms_near_the_least": 4, "near_means_within_angstrom": 0.35}}, "in_the_top_angstrom_of_a_cell_of_the_bare_face": "2 La and 4 O", "area_angstrom2": 123.8, "film_principal_strains": [0.0204, -0.0429], "angle_as_laid_between_film_shortest_in_plane_bond_and_face_shortest_repeat_degrees": 43.3, "k_mesh": [4, 2, 1], "electron_barrier_with_HSE06_edges_eV": 2.48, "ceramic_HSE06_gap_on_its_mesh_eV": 6.28, "barrier_range_over_the_middle_atoms_eV": 0.74, "barrier_definition": "The bulk's HSE06 conduction edge, lined up on the electrostatic potential at the slab's middle atoms, less the slab's r²SCAN+rVV10 Fermi level. The range is the span of those atoms' line-ups. That span is between single sites of a thin, relaxed slab, and isn't the mean's error. In 173 test designs the innermost atoms alone moved the mean by at most about 0.25 eV.", "bulk_HSE06_and_r2SCAN_edges_seconds_on_16_CPUs": 377, "crystals": ["La₂SiO₅ is indexed in P21/c, with a = 9.288 Å, b = 7.463 Å, c = 7.031 Å, β = 108.5°, as DFT relaxed it. It started from the Materials Project's entry mp-5152, which PET-MAD relaxed first."], "structure_relaxed_by_PET_MAD": {"cell_angstrom": [[7.031, 0.0, 0.0], [-1.126, 17.612, 0.0], [0.0, 0.0, 33.099]], "elements": ["La", "La", "O", "O", "O", "O", "La", "La", "O", "O", "O", "O", "La", "La", "O", "O", "O", "O", "La", "La", "Si", "Si", "O", "O", "O", "O", "O", "O", "O", "O", "Si", "Si", "La", "La", "O", "O", "O", "O", "La", "La", "O", "O", "O", "O", "La", "La", "O", "O", "O", "O", "La", "La", "Si", "Si", "O", "O", "O", "O", "O", "O", "O", "O", "Si", "Si", "La", "La", "O", "O", "O", "O", "La", "La", "O", "O", "O", "O", "La", "La", "O", "O", "O", "O", "La", "La", "Si", "Si", "O", "O", "O", "O", "O", "O", "O", "O", "Si", "Si", "La", "La", "O", "O", "O", "O", "La", "La", "O", "O", "O", "O", "La", "La", "O", "O", "O", "O", "La", "La", "Si", "Si", "O", "O", "O", "O", "O", "O", "O", "O", "Si", "Si", "Cu", "Cu", "Cu", "Cu", "Cu", "Cu", "Cu", "Cu", "Cu", "Cu", "Cu", "Cu", "Cu", "Cu", "Cu", "Cu", "Cu", "Cu", "Cu", "Cu", "Cu", "Cu", "Cu", "Cu", "Cu", "Cu", "Cu", "Cu", "Cu", "Cu", "Cu", "Cu", "Cu", "Cu", "Cu", "Cu", "Cu", "Cu", "Cu", "Cu", "Cu", "Cu", "Cu", "Cu", "Cu", "Cu", "Cu", "Cu", "Cu", "Cu", "Cu", "Cu", "Cu", "Cu", "Cu", "Cu", "Cu", "Cu", "Cu", "Cu", "Cu", "Cu", "Cu", "Cu", "Cu", "Cu", "Cu", "Cu", "Cu", "Cu", "Cu", "Cu", "Cu", "Cu", "Cu", "Cu", "Cu", "Cu", "Cu", "Cu"], "positions_angstrom": [[6.142, 13.474, 19.846], [3.284, 4.749, 19.765], [1.333, 14.268, 19.976], [5.582, 5.544, 19.778], [3.932, 12.68, 20.336], [1.246, 3.597, 19.819], [1.217, 16.563, 19.616], [5.43, 7.83, 19.539], [0.085, 9.383, 18.722], [4.065, 0.509, 18.718], [3.135, 7.394, 19.865], [-1.058, 15.934, 19.844], [4.764, 16.457, 17.92], [1.906, 7.73, 17.911], [0.382, 12.06, 18.152], [4.485, 3.231, 18.178], [4.958, 14.086, 17.93], [2.148, 5.418, 17.853], [2.727, 13.122, 18.406], [-0.137, 4.316, 18.231], [0.323, 10.518, 17.611], [4.393, 1.684, 17.664], [2.53, 15.538, 17.672], [-0.296, 6.838, 17.517], [0.186, 16.577, 17.313], [4.347, 7.808, 17.258], [1.694, 10.085, 16.816], [5.801, 1.236, 16.924], [6.186, 10.55, 16.442], [3.268, 1.752, 16.445], [1.4, 15.792, 16.492], [5.539, 7.014, 16.412], [5.938, 13.001, 16.09], [3.052, 4.198, 16.076], [3.696, 12.151, 16.118], [0.794, 3.345, 16.078], [1.029, 14.294, 15.989], [5.172, 5.484, 15.986], [3.949, 9.784, 15.735], [1.002, 0.975, 15.777], [5.178, 16.765, 15.159], [2.235, 7.974, 15.13], [1.813, 16.753, 15.268], [5.854, 7.932, 15.125], [0.421, 9.775, 14.347], [4.501, 0.97, 14.368], [4.783, 14.249, 14.273], [1.854, 5.444, 14.263], [0.245, 12.151, 14.215], [4.348, 3.341, 14.203], [2.462, 13.113, 14.31], [6.569, 4.312, 14.275], [4.982, 15.821, 13.861], [2.041, 7.015, 13.845], [2.627, 10.607, 13.772], [6.714, 1.793, 13.783], [5.096, 9.988, 13.528], [2.141, 1.164, 13.534], [3.735, 16.4, 12.978], [0.797, 7.581, 12.952], [-0.806, 15.795, 12.792], [3.283, 6.985, 12.777], [3.848, 10.58, 12.667], [0.895, 1.774, 12.667], [-0.699, 13.325, 12.341], [3.38, 4.519, 12.341], [1.567, 14.212, 12.32], [5.646, 5.406, 12.32], [4.031, 12.16, 12.268], [1.079, 3.354, 12.268], [1.403, 16.638, 12.122], [5.482, 7.832, 12.122], [-0.038, 9.695, 11.376], [4.041, 0.889, 11.376], [3.566, 9.663, 11.379], [0.614, 0.857, 11.379], [4.924, 16.457, 10.564], [1.971, 7.651, 10.564], [0.673, 12.131, 10.448], [4.752, 3.325, 10.448], [5.1, 14.088, 10.501], [2.148, 5.282, 10.501], [2.81, 13.415, 10.467], [-0.143, 4.609, 10.467], [0.323, 10.572, 10.079], [4.402, 1.766, 10.079], [2.702, 15.889, 9.864], [-0.251, 7.083, 9.864], [0.261, 16.396, 10.015], [4.339, 7.59, 10.015], [1.501, 9.789, 9.232], [5.58, 0.983, 9.232], [6.16, 10.721, 8.947], [3.207, 1.915, 8.947], [1.354, 15.91, 8.93], [5.432, 7.104, 8.93], [6.147, 13.187, 8.369], [3.194, 4.381, 8.369], [3.709, 12.384, 8.479], [0.756, 3.578, 8.479], [1.309, 14.39, 8.367], [5.388, 5.584, 8.367], [3.894, 10.088, 8.968], [0.941, 1.282, 8.968], [5.524, 15.648, 8.183], [2.572, 6.842, 8.183], [1.241, 17.03, 7.728], [5.32, 8.224, 7.728], [0.509, 9.664, 6.802], [4.588, 0.858, 6.802], [5.055, 13.892, 6.354], [2.102, 5.086, 6.354], [0.898, 11.998, 6.811], [4.977, 3.192, 6.811], [2.644, 13.29, 6.644], [6.723, 4.484, 6.644], [5.242, 15.512, 6.583], [2.289, 6.706, 6.583], [3.21, 9.609, 6.786], [0.258, 0.803, 6.786], [5.569, 9.374, 5.5], [2.617, 0.568, 5.5], [3.898, 16.265, 6.141], [0.946, 7.459, 6.141], [-0.388, 16.039, 5.8], [3.69, 7.233, 5.8], [4.414, 8.622, 6.276], [0.335, 17.428, 6.276], [5.981, 18.779, 22.175], [8.783, 19.552, 21.946], [6.913, 21.126, 21.742], [5.112, 22.757, 21.684], [11.092, 20.474, 22.167], [9.209, 22.231, 22.471], [7.304, 23.954, 22.191], [5.554, 25.82, 22.277], [10.59, 24.362, 22.348], [8.744, 25.912, 21.707], [7.075, 27.725, 22.153], [5.296, 29.418, 22.303], [10.751, 27.481, 22.189], [8.995, 29.222, 21.837], [7.254, 31.204, 21.971], [4.312, 33.799, 21.749], [10.317, 31.251, 22.173], [8.752, 33.192, 22.234], [7.965, 17.248, 22.368], [10.589, 17.91, 21.893], [6.091, 17.08, 23.97], [9.621, 17.131, 24.079], [7.644, 18.956, 24.03], [5.811, 20.642, 23.902], [11.281, 18.836, 24.022], [9.41, 20.549, 24.083], [7.4, 22.334, 23.999], [5.607, 24.113, 23.97], [11.059, 22.368, 23.968], [9.031, 24.151, 24.049], [7.317, 25.897, 23.929], [5.424, 27.668, 24.016], [10.735, 25.945, 24.068], [8.899, 27.67, 23.838], [7.124, 29.489, 23.892], [5.181, 31.236, 23.878], [10.521, 29.442, 23.961], [8.69, 31.243, 23.991], [6.833, 32.938, 23.914], [10.417, 32.949, 23.955], [5.958, 18.868, 25.819], [9.474, 18.868, 25.819], [7.603, 20.629, 25.819], [5.733, 22.39, 25.819], [11.119, 20.629, 25.819], [9.249, 22.39, 25.819], [7.378, 24.152, 25.819], [5.508, 25.913, 25.819], [10.894, 24.152, 25.819], [9.023, 25.913, 25.819], [7.153, 27.674, 25.819], [5.282, 29.435, 25.819], [10.669, 27.674, 25.819], [8.798, 29.435, 25.819], [6.928, 31.196, 25.819], [5.057, 32.958, 25.819], [10.443, 31.196, 25.819], [8.573, 32.958, 25.819], [7.829, 17.107, 25.819], [11.344, 17.107, 25.819], [6.071, 17.107, 27.599], [9.586, 17.107, 27.599], [7.716, 18.868, 27.599], [5.846, 20.629, 27.599], [11.232, 18.868, 27.599], [9.361, 20.629, 27.599], [7.491, 22.39, 27.599], [5.62, 24.152, 27.599], [11.006, 22.39, 27.599], [9.136, 24.152, 27.599], [7.266, 25.913, 27.599], [5.395, 27.674, 27.599], [10.781, 25.913, 27.599], [8.911, 27.674, 27.599], [7.04, 29.435, 27.599], [5.17, 31.196, 27.599], [10.556, 29.435, 27.599], [8.686, 31.196, 27.599], [6.815, 32.958, 27.599], [10.331, 32.958, 27.599]]}, "structure_relaxed_by_DFT": {"cell_angstrom": [[7.031, 0.0, 0.0], [-1.126, 17.612, 0.0], [0.0, 0.0, 33.099]], "elements": ["La", "La", "O", "O", "O", "O", "La", "La", "O", "O", "O", "O", "La", "La", "O", "O", "O", "O", "La", "La", "Si", "Si", "O", "O", "O", "O", "O", "O", "O", "O", "Si", "Si", "La", "La", "O", "O", "O", "O", "La", "La", "O", "O", "O", "O", "La", "La", "O", "O", "O", "O", "La", "La", "Si", "Si", "O", "O", "O", "O", "O", "O", "O", "O", "Si", "Si", "La", "La", "O", "O", "O", "O", "La", "La", "O", "O", "O", "O", "La", "La", "O", "O", "O", "O", "La", "La", "Si", "Si", "O", "O", "O", "O", "O", "O", "O", "O", "Si", "Si", "La", "La", "O", "O", "O", "O", "La", "La", "O", "O", "O", "O", "La", "La", "O", "O", "O", "O", "La", "La", "Si", "Si", "O", "O", "O", "O", "O", "O", "O", "O", "Si", "Si", "Cu", "Cu", "Cu", "Cu", "Cu", "Cu", "Cu", "Cu", "Cu", "Cu", "Cu", "Cu", "Cu", "Cu", "Cu", "Cu", "Cu", "Cu", "Cu", "Cu", "Cu", "Cu", "Cu", "Cu", "Cu", "Cu", "Cu", "Cu", "Cu", "Cu", "Cu", "Cu", "Cu", "Cu", "Cu", "Cu", "Cu", "Cu", "Cu", "Cu", "Cu", "Cu", "Cu", "Cu", "Cu", "Cu", "Cu", "Cu", "Cu", "Cu", "Cu", "Cu", "Cu", "Cu", "Cu", "Cu", "Cu", "Cu", "Cu", "Cu", "Cu", "Cu", "Cu", "Cu", "Cu", "Cu", "Cu", "Cu", "Cu", "Cu", "Cu", "Cu", "Cu", "Cu", "Cu", "Cu", "Cu", "Cu", "Cu", "Cu"], "positions_angstrom": [[6.148, 13.51, 19.832], [3.299, 4.781, 19.749], [1.358, 14.282, 19.991], [5.617, 5.56, 19.79], [3.943, 12.652, 20.275], [1.28, 3.576, 19.79], [1.216, 16.573, 19.614], [5.429, 7.848, 19.544], [0.082, 9.402, 18.731], [4.092, 0.521, 18.709], [3.142, 7.414, 19.836], [-1.054, 15.962, 19.818], [4.753, 16.465, 17.905], [1.893, 7.742, 17.909], [0.377, 12.085, 18.136], [4.506, 3.245, 18.149], [4.953, 14.105, 17.906], [2.128, 5.429, 17.832], [2.728, 13.13, 18.391], [-0.122, 4.322, 18.228], [0.33, 10.531, 17.616], [4.402, 1.692, 17.643], [2.525, 15.544, 17.635], [-0.302, 6.847, 17.502], [0.185, 16.608, 17.282], [4.342, 7.833, 17.234], [1.716, 10.099, 16.837], [5.792, 1.234, 16.873], [6.197, 10.549, 16.439], [3.259, 1.757, 16.441], [1.396, 15.808, 16.462], [5.538, 7.03, 16.393], [5.949, 13.0, 16.092], [3.056, 4.2, 16.082], [3.703, 12.147, 16.117], [0.789, 3.347, 16.077], [1.016, 14.304, 15.967], [5.168, 5.494, 15.973], [3.949, 9.786, 15.729], [0.998, 0.974, 15.762], [5.154, 16.766, 15.153], [2.206, 7.985, 15.131], [1.805, 16.758, 15.224], [5.851, 7.94, 15.096], [0.425, 9.773, 14.356], [4.507, 0.967, 14.38], [4.774, 14.241, 14.267], [1.847, 5.441, 14.262], [0.241, 12.158, 14.198], [4.342, 3.353, 14.19], [2.464, 13.111, 14.313], [6.57, 4.312, 14.277], [4.975, 15.814, 13.855], [2.034, 7.015, 13.846], [2.627, 10.611, 13.771], [6.712, 1.798, 13.779], [5.096, 9.979, 13.52], [2.14, 1.154, 13.526], [3.737, 16.394, 12.953], [0.798, 7.579, 12.933], [-0.803, 15.79, 12.791], [3.286, 6.986, 12.781], [3.848, 10.58, 12.667], [0.895, 1.774, 12.667], [-0.699, 13.325, 12.341], [3.38, 4.519, 12.341], [1.567, 14.212, 12.32], [5.646, 5.406, 12.32], [4.031, 12.16, 12.268], [1.079, 3.354, 12.268], [1.403, 16.638, 12.122], [5.482, 7.832, 12.122], [-0.038, 9.695, 11.376], [4.041, 0.889, 11.376], [3.566, 9.663, 11.379], [0.614, 0.857, 11.379], [4.924, 16.457, 10.564], [1.971, 7.651, 10.564], [0.673, 12.131, 10.448], [4.752, 3.325, 10.448], [5.1, 14.088, 10.501], [2.148, 5.282, 10.501], [2.81, 13.415, 10.467], [-0.143, 4.609, 10.467], [0.323, 10.572, 10.079], [4.402, 1.766, 10.079], [2.702, 15.889, 9.864], [-0.251, 7.083, 9.864], [0.261, 16.396, 10.015], [4.339, 7.59, 10.015], [1.501, 9.789, 9.232], [5.58, 0.983, 9.232], [6.16, 10.721, 8.947], [3.207, 1.915, 8.947], [1.354, 15.91, 8.93], [5.432, 7.104, 8.93], [6.147, 13.187, 8.369], [3.194, 4.381, 8.369], [3.709, 12.384, 8.479], [0.756, 3.578, 8.479], [1.309, 14.39, 8.367], [5.388, 5.584, 8.367], [3.894, 10.088, 8.968], [0.941, 1.282, 8.968], [5.524, 15.648, 8.183], [2.572, 6.842, 8.183], [1.241, 17.03, 7.728], [5.32, 8.224, 7.728], [0.509, 9.664, 6.802], [4.588, 0.858, 6.802], [5.055, 13.892, 6.354], [2.102, 5.086, 6.354], [0.898, 11.998, 6.811], [4.977, 3.192, 6.811], [2.644, 13.29, 6.644], [6.723, 4.484, 6.644], [5.242, 15.512, 6.583], [2.289, 6.706, 6.583], [3.21, 9.609, 6.786], [0.258, 0.803, 6.786], [5.569, 9.374, 5.5], [2.617, 0.568, 5.5], [3.898, 16.265, 6.141], [0.946, 7.459, 6.141], [-0.388, 16.039, 5.8], [3.69, 7.233, 5.8], [4.414, 8.622, 6.276], [0.335, 17.428, 6.276], [5.975, 18.775, 22.145], [8.778, 19.562, 21.933], [6.92, 21.126, 21.714], [5.133, 22.761, 21.677], [11.096, 20.485, 22.163], [9.199, 22.229, 22.459], [7.309, 23.963, 22.206], [5.557, 25.818, 22.265], [10.603, 24.341, 22.331], [8.776, 25.914, 21.738], [7.072, 27.714, 22.101], [5.307, 29.408, 22.285], [10.778, 27.49, 22.177], [9.019, 29.2, 21.799], [7.284, 31.172, 21.971], [4.284, 33.838, 21.718], [10.307, 31.253, 22.153], [8.758, 33.196, 22.218], [7.966, 17.257, 22.347], [10.575, 17.921, 21.87], [6.094, 17.077, 23.95], [9.62, 17.13, 24.052], [7.647, 18.942, 24.011], [5.821, 20.631, 23.882], [11.286, 18.835, 23.998], [9.408, 20.544, 24.055], [7.406, 22.327, 23.984], [5.602, 24.115, 23.957], [11.057, 22.359, 23.943], [9.039, 24.15, 24.022], [7.308, 25.897, 23.916], [5.432, 27.664, 23.997], [10.74, 25.935, 24.035], [8.902, 27.658, 23.809], [7.133, 29.468, 23.87], [5.191, 31.225, 23.849], [10.524, 29.434, 23.929], [8.699, 31.235, 23.966], [6.836, 32.939, 23.877], [10.416, 32.948, 23.933], [5.962, 18.861, 25.778], [9.477, 18.861, 25.778], [7.607, 20.622, 25.778], [5.737, 22.384, 25.778], [11.123, 20.622, 25.778], [9.252, 22.384, 25.778], [7.382, 24.145, 25.778], [5.511, 25.906, 25.778], [10.897, 24.145, 25.778], [9.027, 25.906, 25.778], [7.157, 27.667, 25.778], [5.286, 29.429, 25.778], [10.672, 27.667, 25.778], [8.802, 29.429, 25.778], [6.931, 31.19, 25.778], [5.061, 32.951, 25.778], [10.447, 31.19, 25.778], [8.577, 32.951, 25.778], [7.832, 17.1, 25.778], [11.348, 17.1, 25.778], [6.074, 17.1, 27.558], [9.59, 17.1, 27.558], [7.72, 18.861, 27.558], [5.849, 20.622, 27.558], [11.235, 18.861, 27.558], [9.365, 20.622, 27.558], [7.494, 22.384, 27.558], [5.624, 24.145, 27.558], [11.01, 22.384, 27.558], [9.14, 24.145, 27.558], [7.269, 25.906, 27.558], [5.399, 27.667, 27.558], [10.785, 25.906, 27.558], [8.914, 27.667, 27.558], [7.044, 29.428, 27.558], [5.174, 31.19, 27.558], [10.56, 29.428, 27.558], [8.689, 31.19, 27.558], [6.819, 32.951, 27.558], [10.334, 32.951, 27.558]]}, "notes_on_the_results": {"warnings": ["The ceramic's top, from which the height is taken, is at its highest O, and 0.50 Å above the bare face's. Of the atoms in its outer 1 Å, 3 of 8 O have risen by 0.10 to 0.52 Å and 1 of 4 La has risen by 0.17 Å. The rest have kept their heights within 0.1 Å."]}, "run_times": ["search of a film's placings with PET-MAD (208 atoms): 372 s on 16 vCPUs (AMD EPYC).", "r²SCAN+rVV10 relaxation of a slab, 5 runs (80 to 208 atoms): 64 to 2,307 s each on 16 vCPUs (AMD EPYC).", "r²SCAN+rVV10 levels of a slab (208 atoms): 367 s on 16 vCPUs (AMD EPYC)."]}